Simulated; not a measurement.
{"material": "amorphous SiO₂/largely crystalline HfO₂ with an oxide layer of 50% Mo and 50% Ti", "family": "dipole layers between amorphous silica and largely crystalline hafnia", "design": {"dopant": "Mo", "codopant": "Ti", "share": 50}, "added_cations_1e14_per_cm2": {"Mo": 3.63, "Ti": 3.63}, "method": "Learned potentials made this structure. NEP89 quenched the two films, and PET-MAD relaxed them, and then, with every mass set to 25 u, melted the middle of the stack at 5000 K, held it at 3200 K for 4.5 ps, cooled it to 1400 K in 9 ps and then to 100 K, and relaxed it. r²SCAN at 500 eV (PAW, Γ point, dipole correction) then relaxed it for up to 12 steps, towards 0.12 eV/Å. Atoms tagged 0 stayed where the potentials put them, and those tagged 2 moved as one body. The undoped stacks' and crystalline oxides' values were calculated beforehand in the DFT code, with the same PAW files. A threshold shift is the vacuum step of a blank, which is the same stack with a layer of HfO₂, less this stack's.", "check_against_measurements": "This method missed its check: for six elements, differences between mean shifts were 0.32 V off, where 0.25 was allowed and predicting no change gives 0.44. That supports a large change's direction, and not its size. The other quantities are unchecked. No measured shift was compared for Mo. Measured with Ti alone, in other stacks: about +0.25 V for 1 nm of its oxide (Maeng et al., Applied Physics Letters 96, 082905, 2010).", "limits": "There is no silicon channel, gate metal or fixed charge, and the layer was put at the interface by hand. The potentials have no explicit long-range electrostatics. PET-MAD's energies favour large dipoles more than r²SCAN's do, so it probably exaggerates differences between layers. The slab's free faces can set its gap. The melt's height is fixed by an assumed volume for each oxide, which the added thickness mostly repeats.", "note": "This is one small glass. Its step scatters from glass to glass by 0.6 to 1.2 V, depending on the layer, so only the mean of many is a prediction. A state's shares are as the DFT code divides it among the atoms, and another division would give other shares.", "zero_of_the_shifts": "The blank only adds HfO₂ to HfO₂, which should shift nothing, yet its vacuum step lies 0.26 ± 0.05 V from that of the stack with no layer, for an unknown cause. So the zero of these shifts is unsure by about that much, and those from the blank were mostly more negative than the measured ones.", "threshold_shift_of_all_cells_V": {"mean": -0.268, "standard_error": 0.067, "cells": 127, "mean_from_the_stack_with_no_layer": -0.002}, "r2SCAN": {"vacuum_step_hafnia_less_silica_eV": -1.113, "slab_gap_eV": 1.327, "highest_filled_state_shares": {"Si": 0.0, "O": 0.94, "Hf": 0.04, "Ti": 0.01, "Mo": 0.0}, "lowest_empty_state_shares": {"Si": 0.0, "O": 0.31, "Hf": 0.01, "Ti": 0.26, "Mo": 0.41}, "threshold_shift_V": -0.739, "largest_force_left_eV_per_angstrom": 0.043, "dopants": {"Mo": {"effective_coordination_number": 4.39, "oxygen_bond_angstrom": 1.812, "share_of_its_oxygens_on_Si": 0.05, "share_of_its_oxygens_on_Hf": 0.63}, "Ti": {"effective_coordination_number": 4.24, "oxygen_bond_angstrom": 1.865, "share_of_its_oxygens_on_Si": 0.18, "share_of_its_oxygens_on_Hf": 0.59}}, "Si_O_Si_bridges": 44, "oxygens_on_one_Si": 8, "O_O_bonds": 0}, "structure_from_the_learned_potentials": {"cell_angstrom": [10.5, 10.5, 30.0], "elements": "Si Si Si O O O O O Si O O O O O O O O O Si O Si O O O Si O O O O O Si O Si O O Si Si O Si Si Si O O O Si O O O Si O O Si O Si Si O O O O O O O O Si O O O Si Si O Si Si Hf O O Hf Hf O Hf O O O O O O Hf O Hf O Hf Hf O O Hf Hf O O O O Hf O O Hf O O O O Hf Hf Hf O Hf O O O O O Hf O O O O O Hf O Hf Hf O Hf O O O Hf O Hf O O O O O Hf O O O O Ti O O Ti O O Mo O O O O O Mo O O O Ti O O O O Mo O Ti O Mo O", "tags": "1010001100100101101101001010101101011000111101100110110100011001010110001221222122211212222212121222111211211122111121211121212211112222212111211111111111111111111111111111", "positions_angstrom": [[4.982, 9.472, 10.95], [5.356, 6.507, 6.008], [5.46, 1.696, 9.385], [4.18, 5.397, 5.847], [1.628, 4.806, 5.776], [1.114, 8.47, 7.942], [4.913, 2.712, 10.526], [5.493, 4.575, 12.409], [8.049, 5.33, 6.22], [6.78, 2.412, 8.673], [2.928, 3.872, 11.907], [6.089, 2.103, 6.156], [2.906, 4.525, 8.071], [1.248, 9.939, 12.709], [0.042, 10.028, 6.143], [8.006, 3.924, 12.093], [5.518, 9.517, 12.52], [6.75, 5.894, 5.415], [3.063, 5.577, 9.265], [8.86, 2.847, 15.279], [1.043, 8.726, 6.35], [5.374, 8.205, 9.977], [2.514, 9.02, 5.791], [9.442, 9.755, 8.476], [0.211, 1.929, 9.624], [4.476, 9.098, 7.694], [3.366, 9.37, 11.147], [7.927, 3.803, 6.728], [1.365, 0.588, 18.893], [8.487, 1.21, 6.925], [9.156, 4.007, 10.961], [1.476, 2.874, 9.967], [0.017, 8.71, 9.1], [0.094, 4.236, 11.739], [3.513, 2.834, 6.134], [8.517, 10.192, 14.227], [0.047, 0.491, 12.344], [0.571, 7.324, 5.69], [4.574, 1.642, 6.507], [4.758, 7.742, 8.528], [6.913, 4.453, 13.208], [0.158, 0.78, 10.764], [5.579, 0.293, 10.215], [6.555, 3.313, 14.319], [0.358, 5.767, 6.128], [9.327, 2.718, 9.967], [0.922, 8.954, 10.372], [5.62, 6.753, 7.591], [9.351, 6.058, 8.654], [1.759, 5.482, 10.204], [8.834, 5.139, 9.866], [4.083, 9.208, 6.113], [4.364, 5.218, 10.162], [1.553, 4.102, 11.042], [9.804, 0.37, 7.347], [9.638, 7.424, 9.431], [4.896, 7.964, 5.389], [0.142, 5.61, 7.749], [4.504, 1.344, 8.112], [0.226, 1.746, 13.297], [2.036, 0.435, 15.752], [0.369, 1.413, 8.052], [4.37, 0.25, 5.69], [4.456, 4.064, 11.294], [9.456, 5.36, 5.393], [2.819, 5.411, 17.527], [3.315, 7.041, 8.695], [1.897, 8.907, 11.619], [7.332, 2.378, 15.373], [8.207, 6.273, 7.54], [3.06, 4.377, 6.448], [7.349, 2.369, 7.137], [0.052, 1.922, 15.29], [9.979, 5.127, 24.555], [6.482, 7.934, 24.61], [10.15, 2.146, 19.214], [1.232, 9.085, 24.179], [9.981, 10.377, 24.556], [8.23, 3.835, 24.184], [3.32, 8.264, 17.293], [1.231, 7.615, 22.789], [1.229, 5.091, 22.597], [2.979, 5.128, 24.55], [3.088, 8.787, 20.281], [4.928, 1.695, 19.439], [2.981, 1.252, 23.08], [6.916, 7.51, 16.738], [8.233, 9.084, 24.184], [6.478, 2.685, 24.611], [6.48, 1.248, 23.086], [1.23, 3.835, 24.179], [8.228, 2.364, 22.797], [6.521, 3.963, 20.456], [2.981, 6.502, 23.081], [8.488, 4.811, 20.464], [4.739, 10.341, 22.598], [7.471, 1.173, 20.314], [2.982, 7.938, 24.606], [4.736, 5.092, 22.599], [4.731, 3.835, 24.181], [2.867, 6.244, 20.784], [6.108, 6.599, 21.001], [1.33, 9.916, 20.524], [8.231, 7.614, 22.795], [5.267, 4.289, 18.281], [1.818, 2.94, 15.223], [8.23, 5.088, 22.6], [0.051, 9.852, 17.316], [1.199, 4.788, 20.495], [2.999, 2.033, 19.439], [4.733, 7.616, 22.792], [9.978, 1.249, 23.083], [0.905, 8.6, 18.75], [3.241, 3.78, 20.47], [7.277, 0.841, 14.539], [3.52, 1.889, 17.321], [8.23, 10.339, 22.601], [6.614, 2.5, 18.912], [6.48, 5.125, 24.558], [9.048, 10.282, 18.747], [7.41, 5.782, 13.985], [4.41, 0.995, 14.535], [1.229, 10.341, 22.597], [8.258, 7.016, 15.34], [9.984, 7.937, 24.607], [5.147, 8.358, 20.41], [4.734, 9.085, 24.181], [1.228, 2.364, 22.79], [2.472, 7.279, 18.914], [2.706, 0.942, 21.025], [5.593, 9.213, 18.671], [10.051, 6.069, 21.07], [6.482, 6.499, 23.084], [4.731, 2.366, 22.791], [9.98, 6.5, 23.082], [6.481, 10.375, 24.559], [2.982, 10.378, 24.549], [10.066, 3.586, 20.79], [2.979, 2.688, 24.604], [0.841, 6.003, 18.843], [4.825, 5.083, 20.363], [8.529, 3.32, 18.857], [9.981, 2.687, 24.608], [4.643, 6.859, 18.982], [1.297, 3.238, 19.024], [9.734, 6.687, 17.968], [9.349, 8.268, 17.004], [6.709, 2.203, 16.835], [2.95, 9.22, 15.755], [9.085, 10.319, 12.722], [7.078, 9.024, 20.714], [8.489, 10.067, 20.476], [5.031, 9.249, 15.707], [3.017, 8.365, 14.23], [7.49, 8.951, 14.424], [9.339, 5.783, 16.466], [9.692, 10.457, 15.293], [1.224, 7.459, 14.191], [4.224, 3.658, 15.537], [10.094, 0.953, 20.91], [8.416, 6.194, 19.021], [5.757, 10.022, 14.245], [9.892, 9.013, 20.902], [9.927, 7.595, 14.151], [1.679, 7.451, 12.347], [1.56, 5.902, 14.698], [4.319, 4.899, 16.836], [4.926, 6.309, 16.079], [5.357, 8.073, 17.329], [10.28, 1.466, 17.225], [3.263, 1.951, 15.61], [1.19, 8.524, 15.87]]}, "structure_after_r2SCAN": {"cell_angstrom": [10.5, 10.5, 30.0], "elements": "Si Si Si O O O O O Si O O O O O O O O O Si O Si O O O Si O O O O O Si O Si O O Si Si O Si Si Si O O O Si O O O Si O O Si O Si Si O O O O O O O O Si O O O Si Si O Si Si Hf O O Hf Hf O Hf O O O O O O Hf O Hf O Hf Hf O O Hf Hf O O O O Hf O O Hf O O O O Hf Hf Hf O Hf O O O O O Hf O O O O O Hf O Hf Hf O Hf O O O Hf O Hf O O O O O Hf O O O O Ti O O Ti O O Mo O O O O O Mo O O O Ti O O O O Mo O Ti O Mo O", "tags": "1010001100100101101101001010101101011000111101100110110100011001010110001221222122211212222212121222111211211122111121211121212211112222212111211111111111111111111111111111", "positions_angstrom": [[5.126, 9.427, 10.861], [5.356, 6.507, 6.008], [5.478, 1.682, 9.374], [4.18, 5.397, 5.847], [1.628, 4.806, 5.776], [1.114, 8.47, 7.942], [4.918, 2.666, 10.528], [5.563, 4.485, 12.417], [8.049, 5.33, 6.22], [6.78, 2.412, 8.673], [2.978, 3.855, 11.909], [6.089, 2.103, 6.156], [2.906, 4.525, 8.071], [1.485, 9.816, 12.621], [0.042, 10.028, 6.143], [8.05, 3.805, 11.989], [5.73, 9.361, 12.384], [6.75, 5.894, 5.415], [3.097, 5.565, 9.267], [9.16, 2.701, 15.137], [1.043, 8.726, 6.35], [5.498, 8.149, 9.917], [2.514, 9.02, 5.791], [9.442, 9.755, 8.476], [0.316, 1.898, 9.606], [4.476, 9.098, 7.694], [3.506, 9.36, 10.996], [7.927, 3.803, 6.728], [1.752, 0.219, 18.58], [8.487, 1.21, 6.925], [9.235, 3.941, 10.927], [1.55, 2.871, 9.951], [0.017, 8.71, 9.1], [0.148, 4.21, 11.73], [3.513, 2.834, 6.134], [8.821, 10.013, 14.024], [0.275, 0.334, 12.188], [0.571, 7.324, 5.69], [4.574, 1.642, 6.507], [4.758, 7.742, 8.528], [7.025, 4.343, 13.136], [0.403, 0.656, 10.621], [5.696, 0.269, 10.157], [6.808, 3.166, 14.237], [0.358, 5.767, 6.128], [9.417, 2.609, 10.012], [0.972, 8.807, 10.361], [5.62, 6.753, 7.591], [9.351, 6.058, 8.654], [1.793, 5.459, 10.2], [8.908, 5.064, 9.827], [4.083, 9.208, 6.113], [4.402, 5.191, 10.16], [1.61, 4.083, 11.041], [9.804, 0.37, 7.347], [9.605, 7.434, 9.42], [4.896, 7.964, 5.389], [0.142, 5.61, 7.749], [4.504, 1.344, 8.112], [0.385, 1.623, 13.099], [2.424, 0.212, 15.442], [0.369, 1.413, 8.052], [4.37, 0.25, 5.69], [4.503, 4.033, 11.294], [9.456, 5.36, 5.393], [3.23, 5.098, 17.313], [3.315, 7.041, 8.695], [2.082, 8.806, 11.488], [7.648, 2.18, 15.184], [8.207, 6.273, 7.54], [3.06, 4.377, 6.448], [7.349, 2.369, 7.137], [0.345, 1.776, 15.09], [10.411, 4.725, 24.252], [6.914, 7.532, 24.307], [10.547, 1.804, 18.969], [1.665, 8.683, 23.876], [10.413, 9.974, 24.253], [8.662, 3.432, 23.881], [3.655, 7.946, 17.028], [1.663, 7.213, 22.486], [1.661, 4.688, 22.294], [3.412, 4.725, 24.248], [3.438, 8.41, 20.023], [5.318, 1.339, 19.156], [3.413, 0.849, 22.778], [7.26, 7.292, 16.568], [8.665, 8.682, 23.881], [6.91, 2.282, 24.308], [6.912, 0.846, 22.783], [1.662, 3.433, 23.876], [8.66, 1.961, 22.494], [6.93, 3.607, 20.187], [3.414, 6.099, 22.778], [8.906, 4.458, 20.171], [5.171, 9.938, 22.295], [7.831, 0.81, 20.116], [3.414, 7.535, 24.303], [5.168, 4.689, 22.296], [5.163, 3.432, 23.878], [3.291, 5.868, 20.489], [6.522, 6.234, 20.697], [1.713, 9.55, 20.227], [8.664, 7.212, 22.492], [5.709, 3.992, 17.995], [2.138, 2.722, 14.961], [8.662, 4.685, 22.298], [0.389, 9.578, 17.062], [1.623, 4.423, 20.199], [3.402, 1.673, 19.15], [5.165, 7.213, 22.49], [10.411, 0.846, 22.78], [1.25, 8.237, 18.446], [3.672, 3.416, 20.161], [7.614, 0.69, 14.298], [3.895, 1.636, 17.034], [8.662, 9.936, 22.298], [7.015, 2.131, 18.696], [6.912, 4.723, 24.255], [9.404, 10.003, 18.473], [7.594, 5.654, 13.874], [4.804, 0.854, 14.267], [1.661, 9.938, 22.294], [8.603, 6.829, 15.162], [10.416, 7.534, 24.304], [5.517, 8.009, 20.189], [5.166, 8.683, 23.878], [1.661, 1.962, 22.486], [2.846, 6.937, 18.635], [3.108, 0.559, 20.715], [5.875, 8.957, 18.471], [10.478, 5.7, 20.767], [6.914, 6.096, 22.782], [5.163, 1.963, 22.488], [10.412, 6.097, 22.779], [6.913, 9.973, 24.256], [3.414, 9.975, 24.246], [10.484, 3.229, 20.517], [3.411, 2.285, 24.302], [1.23, 5.655, 18.559], [5.243, 4.729, 20.058], [8.928, 2.96, 18.604], [10.413, 2.284, 24.305], [5.033, 6.573, 18.709], [1.701, 2.879, 18.756], [10.147, 6.419, 17.722], [9.686, 8.007, 16.741], [7.05, 1.869, 16.628], [3.298, 8.97, 15.533], [9.337, 10.106, 12.501], [7.473, 8.648, 20.402], [8.877, 9.7, 20.209], [5.345, 9.081, 15.528], [3.365, 8.12, 14.027], [7.794, 8.789, 14.272], [9.711, 5.553, 16.198], [10.024, 10.269, 15.057], [1.525, 7.252, 13.985], [4.502, 3.457, 15.242], [10.506, 0.573, 20.632], [8.828, 5.864, 18.738], [6.078, 9.858, 14.086], [10.276, 8.628, 20.584], [10.233, 7.4, 13.919], [1.995, 7.319, 12.161], [1.856, 5.69, 14.476], [4.726, 4.629, 16.586], [5.28, 6.07, 15.848], [5.687, 7.818, 17.126], [10.669, 1.199, 16.976], [3.586, 1.727, 15.335], [1.519, 8.304, 15.644]]}, "run_times": ["melt and quench of 2 cells with the learned potential PET-MAD, 64 runs (172 atoms): 2,129 to 6,232 s each on 4 vCPUs (AMD EPYC, Intel Xeon).", "r²SCAN relaxation, 128 runs (172 atoms): 163 to 1,168 s each on 16 vCPUs (AMD EPYC, Intel Xeon).", "HSE06 single point, 4 runs (172 atoms): 788 to 1,011 s each on 16 vCPUs (AMD EPYC)."]}